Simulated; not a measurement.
{"formula": "EuNiAmSbO6", "space_group": "F-43m", "property": "relaxed structure and formation energy", "method": {"name": "r²SCAN+U (U = 2.4 eV on Ni)", "program": "dft", "known_error": "On oxides and halides with a U in our tests, it missed measured formation enthalpies by 0.03 eV per atom and volumes by 1% on average."}, "notes": ["DFT took every step of the relaxation. No distortion of lower symmetry was looked for, except any that an order of spins or orbitals brings, so the crystal may be unstable against one.", "The values with spin–orbit coupling rest on a further run, with no atom moved and the spins started along c. All the others leave it out. With Pa to Cm we haven't tested the coupling's effect on the formation energy against measurement, and it can differ much between functionals and between programs.", "The hull is built from a list of measured and predicted phases of these elements, in the same method. Most of those were relaxed by a learned potential and then loosely by DFT, which in a few left the potential's cell as it was.", "The energies of the metals with a U, and of O₂, F₂ and Cl₂, each have a shift that is fitted to measured formation enthalpies.", "The density takes Am's mass number as 243.", "The states at the Fermi level are averaged over about 0.1 eV.", "Our list of phases has no other structure of this formula, so none was compared.", "Nearly all the compounds of Am from which the hull is built are copies of like elements' compounds, so a missing competing phase is likelier than usual.", "r²SCAN puts Eu's filled 4f levels too high, which narrows the gap of a compound of divalent Eu or closes it, and its volume can be 5% too small.", "A partly filled 5f shell has several states in r²SCAN, and a calculation can end in one that is up to 0.1 eV per atom above the lowest, with another gap and another ranking of the magnetic orders. In our tests against measurement, r²SCAN bound trivalent americium too weakly, by about 0.8 eV for each Am atom, and tetravalent by 0.4. So it can make americium divalent where it really isn't.", "The moments on americium are the spins alone, without the orbital moment. In trivalent americium, the usual kind, the orbital moment cancels the spin, so americium may really have no moment.", "Americium has no stable isotope, so this crystal is radioactive.", "r²SCAN puts the filled 5f levels of americium too high and the empty ones too low, which can close a gap, and then makes its magnetic order unreliable.", "r²SCAN+U can choose the wrong magnetic order, or give one to a crystal that really has none."], "caution": "Some of these results are doubtful; see the notes after them.", "structure": {"cell": {"a": 7.91}, "sites": [["Eu", "4a", 0, 0, 0], ["Ni", "4c", 0.25, 0.25, 0.25], ["Am", "4b", 0.5, 0.5, 0.5], ["Sb", "4d", 0.75, 0.75, 0.75], ["O", "24g", 0.5036, 0.25, 0.25]], "relaxed_in": "r²SCAN+U (U = 2.4 eV on Ni)", "before_relaxation": {"source": "a guess, made by putting other elements into another crystal's structure, with its cell estimated from like compounds, by learned potentials and a fit to DFT's volumes", "left_out_as_compressed": true, "compared_with": "the relaxed cell, which is over 3% larger"}}, "values": {"formation_energy_eV_per_atom": -2.331, "energy_above_hull_meV_per_atom": 145, "band_gap_eV": 0.0, "states_at_fermi_level_per_eV_per_atom": 0.81, "unenhanced_sommerfeld_coefficient_mJ_per_K2_per_mol_of_atoms": 1.91, "density_g_per_cm3": 9.01, "volume_Å3_per_atom": 12.37, "magnetic_order": "ferrimagnetic", "kind_of_order_is_decided_in_this_method": false, "net_moment_μB_per_formula_unit": 11.0, "formation_energy_with_spin_orbit_eV_per_atom": -2.329, "band_gap_with_spin_orbit_eV": 0.0, "states_at_fermi_level_with_spin_orbit_per_eV_per_atom": 1.0, "dimensions_of_bonding": 3, "is_polar": false, "nearest_neighbours_Å": {"Sb–O": 1.95, "Ni–O": 2.01, "Am–O": 2.8, "Eu–O": 2.8}, "neighbours": {"Eu": "12 O at 2.80 Å [EuO₁₂ cuboctahedron]", "Ni": "6 O at 2.01 Å [NiO₆ octahedron]", "Am": "12 O at 2.80 Å [AmO₁₂ cuboctahedron]", "Sb": "6 O at 1.95 Å [SbO₆ octahedron]", "O": "1 Sb at 1.95 Å, 1 Ni at 2.01 Å (Sb–O–Ni 180°), 2 Eu at 2.80 Å and 2 Am at 2.80 Å"}, "shortest_distances_of_other_pairs_Å": {"Eu–Ni": 3.42, "Eu–Sb": 3.42, "Ni–Am": 3.42, "Am–Sb": 3.42, "Eu–Am": 3.95, "Ni–Sb": 3.95}, "lowest_mixture_of_other_formulas": [{"formula": "Eu5Sb3O14", "space_group": "R-3m", "share_of_atoms": 0.44, "formation_energy_eV_per_atom": -2.721, "structure_is_by_analogy": true}, {"formula": "Am3SbO7", "space_group": "Cmcm", "share_of_atoms": 0.348, "formation_energy_eV_per_atom": -2.902, "structure_is_by_analogy": true}, {"formula": "NiO", "space_group": "Fm-3m", "share_of_atoms": 0.157, "formation_energy_eV_per_atom": -1.234, "structure_is_from": "the Materials Project"}, {"formula": "Am3Sb5O12", "space_group": "I-43m", "share_of_atoms": 0.033, "formation_energy_eV_per_atom": -2.244, "structure_is_by_analogy": true}, {"formula": "Ni", "share_of_atoms": 0.022}], "energy_above_that_mixture_meV_per_atom": 145}, "notes_on_the_results": {"notes": ["Through its 12 O, Eu shares faces with 4 Ni, 6 Am and 4 Sb, and corners with 12 Eu. Through its 6 O, Ni shares faces with 4 Eu and 4 Am, and corners with 6 Sb. Through its 12 O, Am shares faces with 6 Eu, 4 Ni and 4 Sb, and corners with 12 Am. Through its 6 O, Sb shares faces with 4 Eu and 4 Am, and corners with 6 Ni.", "The formation energy is relative to distorted bcc Eu (antiferromagnetic in r²SCAN), Ni's fitted energy, distorted double hcp Am (antiferromagnetic in r²SCAN, unlike the real metal), rhombohedral Sb and O₂'s fitted energy.", "The relaxed crystal is itself among the listed phases, one built by analogy with a form of NdEuNiSbO₆.", "The lowest calculated mixture of competing phases rests on the fitted energy of Ni, with which that metal's compounds are usually off by 0.1 eV for each of its atoms, and seldom by over 0.3. Alloys and other metal-rich compounds of Ni are left out in r²SCAN+U, and one of them might lower the mixture.", "The magnetic order is undecided, since the lowest states are too close to rank with confidence.", "The starting structure's symmetry leaves electrons in a partly filled degenerate level, so strains that split it were tried too, and led to this state.", "A distortion to a lower symmetry strains the crystal by up to 0.3%, which is averaged out in the structure that is given.", "Occupations of the d shells' natural orbitals, out of 1 for each spin, with U = 2.4 eV on Ni: Ni, majority 1.00 × 3, 0.99 × 2 and minority 0.99 × 3, 0.14, 0.13.", "The electrons with a U may settle in several states, and this is the lowest that a search found in this cell.", "Spin–orbit coupling's change in the states at the Fermi level is so large that it may come from a sharp peak in the density of states, and is then unreliable.", "The crystal comes out as a metal with its U, which suits insulators: a U favours moments, and an order of charges or orbitals that would open a gap can be missed."]}, "run_times": {"relaxation_and_ground_state": ["r²SCAN+U single point, 30 runs (spin-polarised): from 25 s (10 atoms, 4×4×4 k-mesh) to 2.3 min (20 atoms, 108 k-points, light settings) on 4 vCPUs (Intel Xeon), summing to 35 min.", "r²SCAN+U single point, 4 runs (20 atoms, 108 k-points, spin-polarised, light settings): 73 s to 3.7 min each on 16 vCPUs (Intel Xeon), summing to 7.6 min.", "r²SCAN+U single point, 3 runs (20 atoms, spin-polarised): from 7.0 min (392 k-points) to 20 min (512 k-points) on 32 vCPUs (Intel Xeon), summing to 44 min.", "r²SCAN+U search for the lowest filling of the orbitals, 2 runs (10 atoms, 3×3×3 k-mesh, spin-polarised, light settings): 15 s to 2.4 min each on 4 vCPUs (Intel Xeon).", "r²SCAN+U relaxation, 6 runs (spin-polarised): from 54 s (10 atoms, 7×7×7 k-mesh, 5 steps) to 22 min (20 atoms, 150 k-points, 16 steps) on 16 vCPUs (Intel Xeon), summing to 30 min.", "r²SCAN+U relaxation (20 atoms, 512 k-points, spin-polarised, 6 steps): 42 min on 32 vCPUs (Intel Xeon).", "r²SCAN+U single point, with its SCF unconverged (20 atoms, 512 k-points, spin-polarised): 17 min on 16 vCPUs (Intel Xeon).", "r²SCAN+U relaxation, with its SCF unconverged (20 atoms, 512 k-points, spin-polarised): 13 min on 16 vCPUs (Intel Xeon).", "r²SCAN+U single point with band energies, 2 runs (10 atoms, 9×9×9 k-mesh, spin-polarised): 74 s (bands at 3 k-points) and 2.0 min (bands at 163 k-points) on 16 vCPUs (Intel Xeon).", "r²SCAN+U single point with density of states (10 atoms, 6×6×6 k-mesh, 12×12×12 k-mesh for the density of states, spin-polarised): 38 s on 16 vCPUs (Intel Xeon).", "r²SCAN+U+SOC single point with density of states (10 atoms, 6×6×6 k-mesh, 12×12×12 k-mesh for the density of states): 16 min on 16 vCPUs (Intel Xeon).", "Together these used 72 vCPU-hours."]}}